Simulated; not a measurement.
{"formula": "C22H4F10N4O2", "space_group": "P-1", "property": "relaxed structure and formation energy", "method": {"name": "r²SCAN+rVV10", "program": "dft", "known_error": "On molecular and organic crystals with hydrogen in our tests, none with a Hubbard U, it put 14 formation energies 0.1 eV per atom below their measured enthalpies, and made volumes 5% too small, on average. Its competing phases and elements may have used any of our builds. Put on one zero, their energies agreed within 0.13 meV per atom in nine of ten, but about one magnetic run in fifty ended in another state."}, "notes": ["A learned potential took the relaxation's first steps, and DFT finished it. No distortion of lower symmetry was looked for, except any that an order of spins or orbitals brings, so the crystal may be unstable against one.", "The hull is built from a list of measured and predicted phases of these elements, in the same method. Most of those were relaxed by a learned potential and then loosely by DFT, which in a few left the potential's cell as it was.", "The cohesive energy is relative to free atoms, and not to free molecules.", "An organic compound can lie far above the hull and still keep, since its bonds change only over high barriers.", "The groups are judged by their atoms' distances, and leave out bonds to metals.", "A label such as C1 counts that element's sites, in the structure's order.", "The formation energy is relative to graphite, H₂ molecules, O₂ molecules, N₂ molecules and F₂ molecules.", "Our list of phases has no other structure of this formula, so none was compared.", "In a crystal of molecules, the gap in r²SCAN+rVV10 was typically 35 to 45% narrower than by G₀W₀ in our tests."], "values": {"formation_energy_eV_per_atom": -0.443, "energy_above_hull_meV_per_atom": 350, "cohesive_energy_eV_per_atom": 5.51, "band_gap_eV": 2.41, "gap_is_direct": false, "least_direct_gap_eV": 2.66, "density_g_per_cm3": 2.06, "volume_Å3_per_atom": 10.47, "magnetic_order": "none", "covalent_groups_of_non_metals_per_formula_unit": {"C22H4F10N4O2": 1}, "dimensions_of_bonding": 0, "is_polar": false, "nearest_neighbours_Å": {"C–H": 1.08, "C–N": 1.3, "C–F": 1.32, "C–O": 1.36, "C–C": 1.38}, "neighbours": {"C1 and C3": "1 H at 1.08 Å and 2 C at 1.38 to 1.40 Å (C–C–C 120°)", "C2 and C6": "3 C at 1.40 to 1.44 Å", "C4 and C5": "1 N at 1.30 Å, 1 O at 1.36 Å and 1 C at 1.44 Å", "C7, C8, C9, C10 and C11": "1 F at 1.32 to 1.33 Å and 2 C at 1.38 to 1.40 Å", "H1 and H2": "1 C at 1.08 Å", "O": "2 C at 1.36 Å (103° apart)", "N1 and N2": "1 C at 1.30 Å and 1 N at 1.38 Å (C–N–N 106 to 107°)", "F1, F2, F3, F4 and F5": "1 C at 1.32 to 1.33 Å"}, "lowest_mixture_of_other_formulas": [{"formula": "C", "share_of_atoms": 0.454}, {"formula": "CF4", "space_group": "C2/c", "share_of_atoms": 0.23, "formation_energy_eV_per_atom": -2.036, "structure_is_from": "the Materials Project"}, {"formula": "NH4(HF)3F", "space_group": "R3c", "share_of_atoms": 0.163, "formation_energy_eV_per_atom": -1.365, "structure_is_from": "the Materials Project"}, {"formula": "N2", "space_group": "P4_2/mnm", "share_of_atoms": 0.082, "formation_energy_eV_per_atom": -0.047, "structure_is_from": "the Materials Project"}, {"formula": "CO2", "space_group": "Pa-3", "share_of_atoms": 0.071, "formation_energy_eV_per_atom": -1.384, "structure_is_from": "the Materials Project"}], "energy_above_that_mixture_meV_per_atom": 350}, "measured": ["Measured at 205 K: a = 7.322 Å, b = 7.589 Å, c = 8.714 Å, α = 83.38°, β = 77.72° and γ = 89.08° (Tang et al., Crystal Growth & Design, 2006; COD 4508779). The relaxed volume is 6.5% smaller. In the measured cell, the relaxed fractional coordinates put every atom but H within 0.12 Å of its measured place, and every H within 0.20 Å. A measured place of H is often rough, above all where it was found with X-rays, which hardly see H and put it too near the atom that it is bonded to.", "Measured: volume 11.19 Å³/atom (205 K, diffraction)."], "structure": {"cell": {"a": 7.069, "b": 7.516, "c": 8.588, "alpha": 82.39, "beta": 76.43, "gamma": 88.42}, "sites": [["C", "2i", 0.0404, 0.3168, 0.0238], ["C", "2i", 0.0456, 0.6119, 0.1023], ["C", "2i", 0.0853, 0.428, 0.1259], ["C", "2i", 0.0977, 0.7336, 0.2021], ["C", "2i", 0.1951, 0.8223, 0.3949], ["C", "2i", 0.2676, 0.8112, 0.5396], ["C", "2i", 0.2905, 0.9667, 0.6074], ["C", "2i", 0.3263, 0.6496, 0.6157], ["C", "2i", 0.3664, 0.9621, 0.7422], ["C", "2i", 0.4085, 0.644, 0.7474], ["C", "2i", 0.428, 0.8004, 0.8119], ["H", "2i", 0.0704, 0.1744, 0.0412], ["H", "2i", 0.1519, 0.3721, 0.2231], ["O", "2i", 0.1531, 0.6699, 0.3402], ["N", "2i", 0.1053, 0.908, 0.1751], ["N", "2i", 0.1681, 0.9661, 0.2997], ["F", "2i", 0.2424, 0.1269, 0.542], ["F", "2i", 0.3041, 0.4942, 0.5633], ["F", "2i", 0.3841, 0.1134, 0.8017], ["F", "2i", 0.4653, 0.4883, 0.8145], ["F", "2i", 0.5025, 0.7947, 0.9398]], "relaxed_in": "r²SCAN+rVV10", "before_relaxation": {"source": "a measured one from the Crystallography Open Database", "space_group": "P-1", "cell": {"a": 7.322, "b": 7.589, "c": 8.714, "alpha": 83.38, "beta": 77.72, "gamma": 89.08}, "sites": [["C", "2i", 0.0387, 0.3197, 0.023], ["C", "2i", 0.046, 0.6133, 0.1004], ["C", "2i", 0.0838, 0.432, 0.1237], ["C", "2i", 0.0978, 0.7369, 0.201], ["C", "2i", 0.1944, 0.8246, 0.3926], ["C", "2i", 0.2671, 0.8122, 0.5379], ["C", "2i", 0.2916, 0.9639, 0.6083], ["C", "2i", 0.3225, 0.6522, 0.6101], ["C", "2i", 0.3656, 0.9577, 0.7413], ["C", "2i", 0.4013, 0.6446, 0.7416], ["C", "2i", 0.4217, 0.7977, 0.8077], ["H", "2i", 0.0652, 0.198, 0.0376], ["H", "2i", 0.1396, 0.3867, 0.2076], ["O", "2i", 0.1543, 0.673, 0.3362], ["N", "2i", 0.1024, 0.9078, 0.1772], ["N", "2i", 0.1664, 0.9664, 0.3042], ["F", "2i", 0.2452, 0.124, 0.5457], ["F", "2i", 0.3015, 0.4987, 0.5537], ["F", "2i", 0.3857, 0.107, 0.8034], ["F", "2i", 0.4554, 0.4894, 0.8052], ["F", "2i", 0.4958, 0.7906, 0.9354]]}}, "notes_on_the_results": {"notes": ["Its volume ends 6% smaller than in the measured structure from which it began. The calculation leaves out thermal and zero-point expansion.", "The strongest bonds, judged by their lengths, form separate C₂₂H₄O₂N₄F₁₀ groups, and the shortest contact between those is H–N at 2.21 Å. Between atoms other than H it is F–F at 2.71 Å.", "No moments survive from a start with parallel spins.", "The band gap is indirect, from the zone-boundary point k = (0, 0.5, 0) to the zone-boundary point k = (0, 0, 0.5). The least direct gap lies at the zone-boundary point k = (0, 0, 0.5). Here k is in the reciprocal axes of the conventional cell."]}, "run_times": {"relaxation_and_ground_state": ["The learned potential PET-MAD, first guess at the structure, which DFT may not use (42 atoms): 23 s on 4 vCPUs (AMD EPYC).", "r²SCAN+rVV10 single point (42 atoms, 3×3×3 k-mesh, spin-polarised): 14 s on 16 vCPUs (Intel Xeon).", "r²SCAN+rVV10 relaxation, 3 runs (42 atoms): from 10 s (24 k-points, 2 steps) to 22 s (3×3×3 k-mesh, 12 steps) on 16 vCPUs, summing to 51 s.", "r²SCAN+rVV10 single point with band energies, 3 runs (42 atoms, 24 k-points): from 8 s (bands at 15 k-points) to 19 s (bands at 106 k-points) on 16 vCPUs (AMD EPYC), summing to 40 s.", "Together these used 30 vCPU-minutes."]}}